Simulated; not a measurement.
{"formula": "SiO2", "space_group": "C2/m", "property": "elastic stiffness", "method": {"name": "r²SCAN, from the stresses under strains of about 1% with the atoms relaxed, at 0 K", "program": "dft", "known_error": "In our tests of r²SCAN on semiconductors and insulators without moments, the bulk modulus was typically 6% from the measured one (167 crystals), and the shear modulus 4%, mostly too high (57)."}, "notes": ["The constants are the independent ones, in Voigt's notation, with x along a and y in the plane of a and b.", "The first three moduli are a polycrystal's, as Hill's means of Reuss's and Voigt's bounds, and they give the sound speeds and the Debye temperature. The hydrostatic bulk modulus is a single crystal's, in the limit of zero pressure. The minimum conductivity is Cahill's estimate of what vibrations alone would carry in the same solid fully disordered, at high temperature, and isn't the crystal's.", "An elastically stable crystal can still have unstable vibrations.", "The remaining notes are on the crystal's structure and ground state.", "A real form can lie above another if it is made at high pressure or temperature. DFT can also misrank two forms, as r²SCAN puts rutile above anatase, and hcp Co above bcc.", "The gap in r²SCAN is typically 20 to 30% too narrow, by our tests."], "caution": "Some of these results are doubtful; see the notes after them.", "values": {"bulk_modulus_GPa": 38.4, "shear_modulus_GPa": 19.3, "young_modulus_GPa": 49.5, "poisson_ratio": 0.29, "elastically_stable": true, "elastic_constants_GPa": {"C11": 67.0, "C12": 47.8, "C13": -1.3, "C22": 73.4, "C23": 26.6, "C33": 83.6, "C44": 17.7, "C55": 15.2, "C66": 28.7, "C15": -2.6, "C25": 2.8, "C35": 10.4, "C46": 0.1}, "density_g_per_cm3": 1.68, "hydrostatic_bulk_modulus_GPa": 35.7, "bulk_modulus_bounds_GPa": [35.7, 41.1], "shear_modulus_bounds_GPa": [16.2, 22.4], "universal_anisotropy_index": 2.1, "bulk_over_shear_modulus": 1.99, "young_moduli_along_x_y_z_GPa": [30.9, 30.1, 60.8], "linear_compressibilities_along_x_y_z_per_TPa": [15.9, -1.37, 13.4], "longitudinal_sound_speed_km_per_s": 6.17, "transverse_sound_speed_km_per_s": 3.38, "mean_sound_speed_km_per_s": 3.77, "debye_temperature_K": 415, "minimum_lattice_thermal_conductivity_W_per_m_K": 0.98}, "measured": ["Measured on SiO2 (P3121): Debye temperature 567 K (from elastic constants, from Voigt-Reuss-Hill speeds of measured elastic constants).", "Measured on SiO2 (alpha-quartz, P3121): Debye temperature 572 K (single crystal, 298 K, from elastic constants).", "Measured on SiO2 (amorphous): Debye temperature 495 K (from elastic constants).", "Measured on SiO2 (amorphous, vitreous): Poisson's ratio 0.17 (298 K).", "Measured on SiO2 (amorphous): Poisson's ratio 0.17 (glass).", "Measured on SiO2 (amorphous, fused quartz): Young's modulus 70 GPa.", "Measured on SiO2 (amorphous): Young's modulus 70 GPa (293 K).", "Measured on SiO2 (amorphous, fused silica): Young's modulus 69 GPa (fiber).", "Measured on SiO2 (rutile type, P42/mnm): bulk modulus 313 GPa (single crystal, single-crystal XRD compression).", "Measured on SiO2 (amorphous, fused quartz): bulk modulus 36.9 GPa (293 K).", "Measured on SiO2 (rutile type, P42/mnm): bulk modulus 306 GPa (single crystal, Brillouin scattering).", "Measured on SiO2 (amorphous, fused quartz): density 2.2 g/cm³ (298 K).", "Measured on SiO2 (α tridymite, C2/c): density 2270 kg/m³.", "Measured on SiO2 (hexagonal quartz-like): density 2.65 g/cm³.", "Measured on SiO2 (amorphous, vitreous silica): longitudinal speed of sound 5850 m/s (ultrasonics).", "Measured on SiO2 (quartz, P3121): longitudinal speed of sound 6.06 km/s.", "Measured on SiO2 (amorphous, fused quartz): longitudinal speed of sound 5.96 km/s.", "Measured on SiO2 (C2/c): mean speed of sound 5.042 km/s (measured elastic constants).", "Measured on SiO2 (amorphous): shear modulus 31.4 GPa (296 K).", "Measured on SiO2 (amorphous, fused quartz): shear modulus 31 GPa (293 K).", "Measured on SiO2 (amorphous, glass): shear modulus 31 GPa.", "Measured on SiO2 (amorphous): transverse speed of sound 3700 m/s.", "Measured on SiO2 (amorphous): transverse speed of sound 3764 m/s (293 K).", "Measured on SiO2 (amorphous): transverse speed of sound 3.767 km/s (298 K, ultrasonic pulse)."], "structure": {"cell": {"a": 18.711, "b": 13.549, "c": 7.631, "beta": 101.29}, "sites": [["Si", "8j", 0.0147, 0.1123, 0.8006], ["Si", "8j", 0.1449, 0.1151, 0.3991], ["Si", "8j", 0.1625, 0.2044, 0.7686], ["Si", "8j", 0.246, 0.114, 0.1211], ["O", "4g", 0, 0.1232, 0], ["O", "4i", 0.0401, 0, 0.7704], ["O", "4i", 0.1576, 0, 0.4491], ["O", "4i", 0.2695, 0, 0.1503], ["O", "8j", 0.0589, 0.1379, 0.3404], ["O", "8j", 0.0774, 0.1877, 0.7714], ["O", "8j", 0.1778, 0.1803, 0.5722], ["O", "8j", 0.1827, 0.3184, 0.8162], ["O", "8j", 0.185, 0.1423, 0.2366], ["O", "8j", 0.2123, 0.1328, 0.9125]], "relaxed_in": "r²SCAN", "starting_structure": "a measured one from the Crystallography Open Database"}, "ground_state": {"method": "r²SCAN", "program": "dft", "energy_above_hull_meV_per_atom": 20, "magnetic_order": "none"}, "notes_on_the_results": {"notes": ["The crystal is so anisotropic that its polycrystal's shear modulus, and what follows from that, is only a rough guide.", "The remaining notes are on the crystal's structure and ground state.", "The crystal lies 20 meV per atom above another structure of this formula, a measured one (COD 9005017) in space group P3_221."]}, "run_times": {"this_property": ["r²SCAN relaxation in a fixed cell for the elastic constants, 7 runs (48 atoms, 30 k-points): from 39 s to 2.7 min (both of those: 6 steps) on 16 vCPUs, summing to 12 min.", "r²SCAN relaxation in a fixed cell for the elastic constants, 2 runs (48 atoms, 30 k-points): 3 s (1 step) and 5 s (7 steps) on one H100 GPU.", "Together these used 3.2 vCPU-hours and 8 s of an H100."]}}